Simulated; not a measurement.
{"formula": "RbMnAs", "space_group": "P4/nmm", "property": "lattice thermal conductivity", "of": {"temperature_K": 300}, "method": {"name": "the phonons' Boltzmann equation with three-phonon, four-phonon and isotope scattering but none by spins, and wave-like tunnelling between branches, on forces from r²SCAN+rVV10", "program": "The DFT code, phono3py 4.13 and FourPhonon 1.3, with our own scripts for the force constants", "known_error": "In our test of r²SCAN near 300 K on 44 crystals that are bonded in three dimensions, it lay typically 13% above single crystals' measured values and 50% above polycrystals', and one in ten was off by a factor of 2. None of those was a metal or a magnet, or held hydrogen."}, "notes": ["The conductivity is a mean over directions, for the perfect lattice as it is at 0 K, whether or not that survives to this temperature.", "The force constants were fitted to the forces in 54 randomly displaced supercells, with Born charges found by perturbation theory with PBEsol+U, on the crystal as relaxed in that, with a U of 3.9 eV on Mn.", "The forces are those of the antiferromagnetic state that was calculated, at 0 K. Heat that the spins carry is left out, and so is their scattering of phonons. That scattering would lower the lattice's part, above all where the spins are disordered. In our test at 300 K, MnF₂, MnO and MnTe, and NiO and Fe₂O₃ with a U, came out at 0.7 to 1.4 times their measured conductivities, but Cr₂O₃ at 3.4 times.", "The strongest bonds set the cubic forces' share, which says little of a loosely held atom.", "The carriers' medians are weighted by the heat that each mode carries, and that of the free path needn't be the product of the other two. These medians follow whichever modes still carry the heat, so more scattering can raise them.", "The carriers' speed along a direction is only its part that way, and the figures that name no direction are of the mean.", "Branches are counted from the lowest at each wavevector.", "The phonons' mesh has 2,025 wavevectors, and a listed mode's share of the heat is that of all its equivalent wavevectors together. The modes nearest Γ also stand for the longer waves that the mesh misses, so their shares, and those of the lowest frequencies, depend on the mesh.", "Tunnelling between branches is in the conductivity, and is left out of the shares of the heat and of the medians.", "The grains' walls are taken to scatter every phonon. The values by axis within one grain include tunnelling.", "The heat capacity and the diffusivity too are the vibrations' alone.", "Wavevectors q are in the reciprocal axes of the conventional cell.", "The remaining notes are on the crystal's structure and ground state.", "Without a U, the gap in r²SCAN+rVV10 of a compound with moments on an open d shell can be several times too narrow.", "r²SCAN+rVV10 can choose the wrong magnetic order, or give one to a crystal that really has none."], "structure": {"origin_choice": 2, "cell": {"a": 4.381, "c": 8.14}, "sites": [["Rb", "2c", 0.25, 0.25, 0.3555], ["Mn", "2a", 0.75, 0.25, 0], ["As", "2c", 0.25, 0.25, 0.8271]], "relaxed_in": "r²SCAN+rVV10", "starting_structure": "a measured one from the Crystallography Open Database"}, "values": {"conductivity_W_per_m_K": 4.2, "conductivity_by_axis_W_per_m_K": {"a": 5.6, "b": 5.6, "c": 1.6}, "isotopically_pure_conductivity_W_per_m_K": 4.3, "conductivity_in_100_nm_grains_W_per_m_K": 3.0, "conductivity_by_axis_within_one_100_nm_grain_W_per_m_K": {"a": 4.0, "b": 4.0, "c": 1.0}, "frequency_below_which_heat_is_carried_in_100_nm_grains_cm-1": {"50%": 57, "90%": 115}, "percent_of_heat_by_the_lowest_three_branches_in_100_nm_grains": 69, "lattice_thermal_diffusivity_mm2_per_s": 2.8, "isochoric_heat_capacity_MJ_per_m3_K": 1.53, "heat_carriers": {"median_free_path_nm": 31, "median_speed_km_per_s": 1.9, "median_lifetime_ps": 14, "percent_of_heat_capacity_that_carries_half_the_heat": 2.6}, "heat_carriers_along_the_best_direction": {"median_speed_km_per_s": 1.6, "median_lifetime_ps": 14, "percent_of_heat_capacity_that_carries_half_the_heat": 1.8}, "heat_carriers_along_the_worst_direction": {"median_speed_km_per_s": 0.91, "median_lifetime_ps": 17, "percent_of_heat_capacity_that_carries_half_the_heat": 0.84}, "frequency_below_which_heat_is_carried_cm-1": {"50%": 50, "90%": 104}, "percent_of_heat_by_frequency_cm-1": {"0 to 20": 11, "20 to 40": 26, "40 to 60": 29, "60 to 80": 15, "80 to 100": 8, "100 to 120": 4, "120 to 140": 2, "over 140": 4}, "percent_of_heat_by_branch": {"1": 28, "2": 24, "3": 25, "4": 2, "5": 4, "6": 5, "7 to 18": 12}, "modes_that_carry_the_most_heat": [{"branch": 3, "at": "q = (1/15, 0, 0)", "equivalent_wavevectors": 4, "frequency_cm-1": 20, "speed_km_per_s": 3.9, "lifetime_ps": 75, "percent_of_heat": 2.8}, {"branch": 3, "at": "q = (1/15, 0, 1/9)", "equivalent_wavevectors": 8, "frequency_cm-1": 23, "speed_km_per_s": 3.6, "lifetime_ps": 52, "percent_of_heat": 2.6}, {"branch": 2, "at": "q = (1/15, 0, 0)", "equivalent_wavevectors": 4, "frequency_cm-1": 13, "speed_km_per_s": 2.6, "lifetime_ps": 83, "percent_of_heat": 1.3}, {"branch": 2, "at": "q = (1/15, 0, 1/9)", "equivalent_wavevectors": 8, "frequency_cm-1": 15, "speed_km_per_s": 2.4, "lifetime_ps": 57, "percent_of_heat": 1.3}, {"branch": 3, "at": "q = (1/15, 1/15, 1/9)", "equivalent_wavevectors": 8, "frequency_cm-1": 29, "speed_km_per_s": 3.5, "lifetime_ps": 28, "percent_of_heat": 1.2}, {"branch": 1, "at": "q = (1/15, 0, 1/9)", "equivalent_wavevectors": 8, "frequency_cm-1": 13, "speed_km_per_s": 1.8, "lifetime_ps": 91, "percent_of_heat": 1.2}, {"branch": 3, "at": "q = (2/15, 1/15, 1/9)", "equivalent_wavevectors": 16, "frequency_cm-1": 44, "speed_km_per_s": 3.4, "lifetime_ps": 15, "percent_of_heat": 1.1}, {"branch": 2, "at": "q = (1/15, 1/15, 1/9)", "equivalent_wavevectors": 8, "frequency_cm-1": 21, "speed_km_per_s": 2.5, "lifetime_ps": 46, "percent_of_heat": 1.1}], "heat_capacity_weighted_anharmonic_linewidth_percent_of_frequency": 1.2, "cubic_forces_at_classical_thermal_displacements_percent_of_harmonic": 22, "four_phonon_percent_of_heat_carrying_phonons_scattering": 8, "tunnelling_percent_of_conductivity": 1}, "ground_state": {"method": "r²SCAN+rVV10", "program": "dft", "energy_above_hull_meV_per_atom": 0, "magnetic_order": "antiferromagnetic"}, "notes_on_the_results": {"notes": ["The conductivity would be 10% higher without four-phonon scattering, and 5% lower in the relaxation-time approximation.", "Our own correction for the longest sound waves, which phono3py's mesh samples poorly, gives 7% of the conductivity.", "By the fitted force constants, the lowest optical mode at Γ is 75 cm⁻¹, moving the atoms mostly perpendicular to c, with 89% of its kinetic energy on Rb; and the lowest mode of the waves that double the cell, at Z, is 23 cm⁻¹, moving the atoms mostly perpendicular to c, with 39% of its kinetic energy on As, 32% on Rb and 29% on Mn. Under 40 cm⁻¹ the fit can be off by tens of cm⁻¹, and can hide a weak instability. A mode can be low because its atoms are heavy, so these shares needn't show which atom is held most loosely.", "A separate calculation of its harmonic spectrum, by frozen waves, found no imaginary mode at its own wavevectors."]}, "run_times": {"this_property": ["Drawing of randomly displaced supercells: 1 s on 4 vCPUs (AMD EPYC).", "r²SCAN+rVV10 single point, 58 runs (spin-polarised): from 13 s (36 atoms, 6 k-points) to 95 s (60 atoms, 18 k-points) on 16 vCPUs, summing to 25 min.", "PBEsol+U single point, 2 runs (12 atoms, spin-polarised): 11 s (32 k-points) and 22 s (144 k-points) on 4 vCPUs (Intel Xeon).", "PBEsol+U relaxation (12 atoms, 64 k-points, spin-polarised, 5 steps): 29 s on 4 vCPUs (Intel Xeon).", "PBEsol+U single point with band energies (12 atoms, 144 k-points, bands at 62 k-points, spin-polarised): 12 s on 16 vCPUs (AMD EPYC).", "PBEsol+U single point with band energies, 3 runs (12 atoms, 144 k-points, spin-polarised): from 23 s (bands at 4 k-points) to 28 s (bands at 3 k-points) on 4 vCPUs, summing to 77 s.", "PBEsol+U DFPT permittivity and Born charges with their ground state (12 atoms, 64 k-points, 300-point k-mesh for the density and further k-points of its own for the field's response, spin-polarised): 62 s on 32 vCPUs (AMD EPYC).", "phono3py and FourPhonon, phonon Boltzmann transport with three-phonon scattering and randomly sampled four-phonon processes, after a fit of force constants to given forces (6 atoms, 2,025 three-phonon q-points): 3.0 min on 16 vCPUs (AMD EPYC).", "Together these used 8.1 vCPU-hours."]}}